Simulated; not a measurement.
{"formula": "C15H14F3N3O3", "space_group": "P-1", "property": "electric field gradients and quadrupole couplings", "method": {"name": "r²SCAN+rVV10", "program": "dft", "known_error": "In our tests on 74 crystals, 83 quadrupole couplings of various elements lay typically 10% from the measured ones, and within 25% four times in five, though small ones can be far off."}, "notes": ["The gradients are for atoms at rest. Vzz is the tensor's principal value of largest size. A coupling is the size of eQVzz/h, for the isotope's tabulated quadrupole moment Q (Stone, IAEA, INDC(NDS)-0833, 2021). A site's number counts its element's sites in the structure's order.", "Our tests had no ²H, and no ¹⁴N in a molecule. Where water or a CH₃, NH₃ or NH₄ group turns, a measured coupling is an average, and can be far smaller.", "The remaining notes are on the crystal's structure and ground state.", "In a crystal of molecules, the gap in r²SCAN+rVV10 was typically 35 to 45% narrower than by G₀W₀ in our tests."], "caution": "Some of these results are doubtful; see the notes after them.", "values": {"sites": {"C1": {"Vzz_1e21_V_per_m2": -0.76, "asymmetry": 0.95}, "C2": {"Vzz_1e21_V_per_m2": -2.32, "asymmetry": 0.71}, "C3": {"Vzz_1e21_V_per_m2": 2.33, "asymmetry": 0.19}, "C4": {"Vzz_1e21_V_per_m2": 2.28, "asymmetry": 0.4}, "C5": {"Vzz_1e21_V_per_m2": -0.95, "asymmetry": 0.81}, "C6": {"Vzz_1e21_V_per_m2": 4.1, "asymmetry": 0.57}, "C7": {"Vzz_1e21_V_per_m2": 1.4, "asymmetry": 0.76}, "C8": {"Vzz_1e21_V_per_m2": 2.56, "asymmetry": 0.61}, "C9": {"Vzz_1e21_V_per_m2": -2.01, "asymmetry": 0.79}, "C10": {"Vzz_1e21_V_per_m2": 4.74, "asymmetry": 0.16}, "C11": {"Vzz_1e21_V_per_m2": -0.84, "asymmetry": 0.5}, "C12": {"Vzz_1e21_V_per_m2": 3.58, "asymmetry": 0.36}, "C13": {"Vzz_1e21_V_per_m2": -4.07, "asymmetry": 0.03}, "C14": {"Vzz_1e21_V_per_m2": 4.92, "asymmetry": 0.29}, "C15": {"Vzz_1e21_V_per_m2": -0.75, "asymmetry": 0.43}, "H1": {"Vzz_1e21_V_per_m2": 2.72, "asymmetry": 0.03, "isotope": "2H", "quadrupole_coupling_size_MHz": 0.188, "highest_NQR_line_MHz": 0.142}, "H2": {"Vzz_1e21_V_per_m2": 2.83, "asymmetry": 0.02, "isotope": "2H", "quadrupole_coupling_size_MHz": 0.196, "highest_NQR_line_MHz": 0.148}, "H3": {"Vzz_1e21_V_per_m2": 2.91, "asymmetry": 0.07, "isotope": "2H", "quadrupole_coupling_size_MHz": 0.201, "highest_NQR_line_MHz": 0.154}, "H4": {"Vzz_1e21_V_per_m2": 2.75, "asymmetry": 0.01, "isotope": "2H", "quadrupole_coupling_size_MHz": 0.19, "highest_NQR_line_MHz": 0.143}, "H5": {"Vzz_1e21_V_per_m2": 2.81, "asymmetry": 0.0, "isotope": "2H", "quadrupole_coupling_size_MHz": 0.194, "highest_NQR_line_MHz": 0.146}, "H6": {"Vzz_1e21_V_per_m2": 2.71, "asymmetry": 0.03, "isotope": "2H", "quadrupole_coupling_size_MHz": 0.187, "highest_NQR_line_MHz": 0.142}, "H7": {"Vzz_1e21_V_per_m2": 2.66, "asymmetry": 0.04, "isotope": "2H", "quadrupole_coupling_size_MHz": 0.183, "highest_NQR_line_MHz": 0.139}, "H8": {"Vzz_1e21_V_per_m2": 2.85, "asymmetry": 0.01, "isotope": "2H", "quadrupole_coupling_size_MHz": 0.197, "highest_NQR_line_MHz": 0.148}, "H9": {"Vzz_1e21_V_per_m2": 2.69, "asymmetry": 0.06, "isotope": "2H", "quadrupole_coupling_size_MHz": 0.186, "highest_NQR_line_MHz": 0.142}, "H10": {"Vzz_1e21_V_per_m2": 2.65, "asymmetry": 0.06, "isotope": "2H", "quadrupole_coupling_size_MHz": 0.183, "highest_NQR_line_MHz": 0.14}, "H11": {"Vzz_1e21_V_per_m2": 2.82, "asymmetry": 0.05, "isotope": "2H", "quadrupole_coupling_size_MHz": 0.195, "highest_NQR_line_MHz": 0.149}, "H12": {"Vzz_1e21_V_per_m2": 2.74, "asymmetry": 0.03, "isotope": "2H", "quadrupole_coupling_size_MHz": 0.189, "highest_NQR_line_MHz": 0.143}, "H13": {"Vzz_1e21_V_per_m2": 2.8, "asymmetry": 0.01, "isotope": "2H", "quadrupole_coupling_size_MHz": 0.194, "highest_NQR_line_MHz": 0.146}, "H14": {"Vzz_1e21_V_per_m2": 2.78, "asymmetry": 0.02, "isotope": "2H", "quadrupole_coupling_size_MHz": 0.192, "highest_NQR_line_MHz": 0.145}, "O1": {"Vzz_1e21_V_per_m2": 15.7, "asymmetry": 0.72, "isotope": "17O", "quadrupole_coupling_size_MHz": 9.69, "highest_NQR_line_MHz": 2.68}, "O2": {"Vzz_1e21_V_per_m2": -12.8, "asymmetry": 0.46, "isotope": "17O", "quadrupole_coupling_size_MHz": 7.9, "highest_NQR_line_MHz": 2.28}, "O3": {"Vzz_1e21_V_per_m2": 16.2, "asymmetry": 0.5, "isotope": "17O", "quadrupole_coupling_size_MHz": 10.1, "highest_NQR_line_MHz": 2.89}, "N1": {"Vzz_1e21_V_per_m2": -9.15, "asymmetry": 0.08, "Vzz_axis": "at 56° to its shortest bond (to C)", "isotope": "14N", "quadrupole_coupling_size_MHz": 4.52, "highest_NQR_line_MHz": 3.48}, "N2": {"Vzz_1e21_V_per_m2": -10.1, "asymmetry": 0.16, "Vzz_axis": "at 88° to its shortest bond (to C)", "isotope": "14N", "quadrupole_coupling_size_MHz": 4.99, "highest_NQR_line_MHz": 3.95}, "N3": {"Vzz_1e21_V_per_m2": -8.52, "asymmetry": 0.04, "Vzz_axis": "at 57° to its shortest bond (to C)", "isotope": "14N", "quadrupole_coupling_size_MHz": 4.21, "highest_NQR_line_MHz": 3.2}, "F1": {"Vzz_1e21_V_per_m2": 27.3, "asymmetry": 0.04}, "F2": {"Vzz_1e21_V_per_m2": 27.3, "asymmetry": 0.05}, "F3": {"Vzz_1e21_V_per_m2": 27.4, "asymmetry": 0.04}}}, "structure": {"cell": {"a": 6.156, "b": 9.426, "c": 13.139, "alpha": 74.94, "beta": 83.81, "gamma": 83.05}, "sites": [["C", "2i", 0.0093, 0.3164, 0.2833], ["C", "2i", 0.0195, 0.9403, 0.6332], ["C", "2i", 0.0358, 0.1526, 0.0854], ["C", "2i", 0.0535, 0.5591, 0.7616], ["C", "2i", 0.1294, 0.3236, 0.6383], ["C", "2i", 0.1294, 1.0103, 0.1278], ["C", "2i", 0.131, 0.4085, 0.8116], ["C", "2i", 0.1909, 0.832, 0.9137], ["C", "2i", 0.207, 0.0731, 0.8349], ["C", "2i", 0.251, 0.3229, 0.7348], ["C", "2i", 0.2824, 0.436, 0.5691], ["C", "2i", 0.3239, 0.1492, 0.359], ["C", "2i", 0.319, 0.6859, 0.9592], ["C", "2i", 0.3437, 0.981, 0.3871], ["C", "2i", 0.435, 0.4009, 0.6609], ["H", "2i", -0.0094, 0.3498, 0.8513], ["H", "2i", 0.0464, 0.6434, 0.3565], ["H", "2i", 0.1339, 0.2445, 0.055], ["H", "2i", 0.1575, 0.2167, 0.6192], ["H", "2i", 0.2057, 0.5492, 0.5525], ["H", "2i", 0.242, 0.4071, 0.8716], ["H", "2i", 0.3064, 0.987, 0.1294], ["H", "2i", 0.3552, 0.4119, 0.4954], ["H", "2i", 0.3414, 0.1942, 0.4262], ["H", "2i", 0.4183, 0.9375, 0.3211], ["H", "2i", 0.4279, 0.93, 0.4578], ["H", "2i", 0.4383, 0.1949, 0.2931], ["H", "2i", 0.4245, 0.6777, 0.3496], ["H", "2i", 0.4912, 0.4933, 0.6832], ["O", "2i", 0.1189, 0.9426, 0.4087], ["O", "2i", 0.2137, 0.9458, 0.6365], ["O", "2i", 0.3389, 0.1797, 0.7955], ["N", "2i", 0.0099, 0.8969, 0.1683], ["N", "2i", 0.0968, 0.1815, 0.3298], ["N", "2i", 0.3151, 0.9423, 0.8753], ["F", "2i", 0.1902, 0.5751, 0.9905], ["F", "2i", 0.4191, 0.6925, 0.044], ["F", "2i", 0.4768, 0.6493, 0.8889]], "relaxed_in": "r²SCAN+rVV10", "starting_structure": "a measured one from the Crystallography Open Database"}, "ground_state": {"method": "r²SCAN+rVV10", "program": "dft", "energy_above_hull_meV_per_atom": 363, "magnetic_order": "none"}, "notes_on_the_results": {"notes": ["By Löwdin's projections, N1's p orbital along the axis of Vzz holds 1.61 electrons, and the two across it 1.16 each on average; N2's p orbital along the axis of Vzz holds 1.61 electrons, and the two across it 1.18 each on average; N3's p orbital along the axis of Vzz holds 1.60 electrons, and the two across it 1.16 each on average. These counts move charge from anions to cations, so they compare only between sites with like neighbours, and to about 0.03 electron. In our tests such counts followed large changes of a gradient, but not always those of about 10%.", "Where the asymmetry is near 1, Vzz's sign and axis say little.", "The remaining notes are on the crystal's structure and ground state.", "Its volume ends 5% smaller than in the measured structure from which it began. The calculation leaves out thermal and zero-point expansion."]}, "run_times": {"this_property": ["r²SCAN+rVV10 single point with electric field gradients (76 atoms, 64 k-points): 47 s on 16 vCPUs (Intel Xeon).", "r²SCAN+rVV10 single point (76 atoms, 64 k-points): 2.2 min on 16 vCPUs (Intel Xeon).", "Together these used 48 vCPU-minutes."]}}